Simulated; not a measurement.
{"formula": "Cs2CdZnF6", "space_group": "Fm-3m", "property": "relaxed structure and formation energy", "method": {"name": "r²SCAN", "program": "dft", "known_error": "On oxides and halides in our tests, it missed measured formation enthalpies by 0.07 eV per atom and volumes by 1% on average. Its competing phases and elements may have used any of our builds. Put on one zero, their energies agreed within 0.13 meV per atom in nine of ten, but about one magnetic run in fifty ended in another state."}, "notes": ["A learned potential took the relaxation's first steps, and DFT finished it. No distortion of lower symmetry was looked for, except any that an order of spins or orbitals brings, so the crystal may be unstable against one.", "The hull is built from a list of measured and predicted phases of these elements, in the same method. Most of those were relaxed by a learned potential and then loosely by DFT, which in a few left the potential's cell as it was.", "The formation energy is relative to bcc Cs, hcp Cd, hcp Zn and F₂ molecules.", "Our list of phases has no other structure of this formula, so none was compared.", "The gap of a halide in r²SCAN is typically 25 to 35% too narrow, by our tests."], "values": {"formation_energy_eV_per_atom": -2.755, "energy_above_hull_meV_per_atom": 7, "cohesive_energy_eV_per_atom": 3.67, "band_gap_eV": 4.26, "gap_is_direct": true, "least_direct_gap_eV": 4.26, "density_g_per_cm3": 5.68, "volume_Å3_per_atom": 16.31, "magnetic_order": "none", "dimensions_of_bonding": 3, "is_polar": false, "nearest_neighbours_Å": {"Zn–F": 2.07, "Cd–F": 2.27, "Cs–F": 3.07}, "neighbours": {"Cs": "12 F at 3.07 Å [CsF₁₂ cuboctahedron]", "Cd": "6 F at 2.27 Å [CdF₆ octahedron]", "Zn": "6 F at 2.07 Å [ZnF₆ octahedron]", "F": "1 Zn at 2.07 Å, 1 Cd at 2.27 Å (Zn–F–Cd 180°) and 4 Cs at 3.07 Å"}, "shortest_distances_of_other_pairs_Å": {"Cs–Cd": 3.76, "Cs–Zn": 3.76}, "lowest_mixture_of_other_formulas": [{"formula": "CsCdF3", "space_group": "Pm-3m", "share_of_atoms": 0.5, "formation_energy_eV_per_atom": -2.729, "structure_is_from": "the Materials Project"}, {"formula": "CsZnF3", "space_group": "R-3m", "share_of_atoms": 0.5, "formation_energy_eV_per_atom": -2.793, "structure_is_from": "our own calculations"}], "energy_above_that_mixture_meV_per_atom": 7}, "structure": {"cell": {"a": 8.674}, "sites": [["Cs", "8c", 0.25, 0.25, 0.25], ["Cd", "4a", 0, 0, 0], ["Zn", "4b", 0.5, 0.5, 0.5], ["F", "24e", 0.2613, 0, 0]], "relaxed_in": "r²SCAN", "before_relaxation": {"source": "a calculated one from the Alexandria database", "space_group": "Fm-3m", "cell": {"a": 8.828}, "sites": [["Cs", "8c", 0.25, 0.25, 0.25], ["Cd", "4a", 0, 0, 0], ["Zn", "4b", 0.5, 0.5, 0.5], ["F", "24e", 0.261, 0, 0]]}}, "notes_on_the_results": {"notes": ["Through its 6 F, Cd shares corners with 6 Zn. Through its 6 F, Zn shares corners with 6 Cd. That count leaves out Cs.", "No moments survive from a start with parallel spins.", "The band gap is direct, at Γ."]}, "run_times": {"relaxation_and_ground_state": ["The learned potential PET-MAD, first guess at the structure, which DFT may not use (10 atoms): 12 s on 4 vCPUs (AMD EPYC).", "r²SCAN single point, 2 runs (10 atoms): 7 s (6×6×6 k-mesh) and 8 s (4×4×4 k-mesh, spin-polarised) on 4 vCPUs (Intel Xeon).", "r²SCAN relaxation (10 atoms, 4×4×4 k-mesh, 4 steps): 5 s on 4 vCPUs (Intel Xeon).", "r²SCAN single point with band energies, 2 runs (10 atoms, 4×4×4 k-mesh): 7 s (bands at 2 k-points) and 10 s (bands at 32 k-points) on 4 vCPUs (Intel Xeon).", "Together these used 3.3 vCPU-minutes."]}}